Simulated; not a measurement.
{"formula": "Ni4Sn3Sb", "space_group": "Pmm2", "property": "surface energy and work function", "of": {"face": "(0 1 0)", "termination": "half a plane of SnSb, with 2 Ni at 1.25 Å beneath it as cut"}, "method": {"name": "r²SCAN on a slab", "program": "dft", "known_error": "In our r²SCAN tests, work functions were 0.2 eV too low on average and up to 0.7 (37 faces of 16 crystals), and five elements' mean surface energies within 21% of measurement; compounds' are untested."}, "notes": ["The slab has no spin, so any moment that Ni would take up at the face is left out.", "The surface stress is rough: in our test on one face of a metal, it went from 0.8 to 1.9 N/m with the mesh and the thickness.", "The cut leaves half of one plane on each side, and a face that ends in a whole plane can have very different values.", "The cut breaks 11.1 Ni–Sb (2.58 to 2.59 Å), 11.1 Ni–Sn (2.61 Å) and 7.4 Ni–Ni (2.50 to 2.52 Å) bonds per nm², for the two new faces together.", "The slab is bare and stoichiometric. A learned potential (PET-OMat) chose its cut and starting positions, from which r²SCAN relaxed it. A reconstruction may have been missed, and no other thickness was tried.", "The values leave out spin–orbit coupling."], "structure": {"cell": {"a": 3.946, "b": 5.046, "c": 6.824}, "sites": [["Ni", "2g", 0, 0.2505, 0], ["Ni", "2h", 0.5, 0.2524, 0.4935], ["Sn", "1a", 0, 0, 0.3336], ["Sn", "1b", 0, 0.5, 0.6644], ["Sn", "1c", 0.5, 0, 0.8271], ["Sb", "1d", 0.5, 0.5, 0.1623]], "relaxed_in": "r²SCAN", "starting_structure": "a guess, made by putting other elements into another crystal's structure, and relaxing or resizing it with learned potentials", "slab": {"atoms": 48, "thickness_A": 15.1, "surface_cell": {"a": 6.82, "b": 7.89, "gamma": 90.0}}}, "values": {"surface_energy_J_per_m2": 1.71, "work_function_eV": 4.52, "tensile_surface_stress_averaged_over_directions_N_per_m": 0.4, "outer_atoms_move_out_from_slab_middle_A": {"Sn": -0.19, "Sb": -0.03}}, "ground_state": {"method": "r²SCAN", "program": "dft", "energy_above_hull_meV_per_atom": 0, "magnetic_order": "none"}, "notes_on_the_results": {"notes": ["Another cut of this face gives 1.77 J/m², as the mean of its two sides.", "Another cut of this face gives 1.74 J/m², as the mean of its two sides."]}, "run_times": {"this_property": ["The learned potential PET-OMat, first guess at the structure, which DFT may not use (8 atoms): 9 s on 4 vCPUs (AMD EPYC).", "The learned potential PET-OMat, screening and relaxations of candidate slabs, 4 runs (at most 112 atoms): from 45 s (1 face) to 3.9 min (14 faces) on 16 vCPUs (AMD EPYC), summing to 6.6 min.", "r²SCAN relaxation in a fixed cell, 7 runs (cell with vacuum): from 31 s (24 atoms, 50 k-points, 4 steps) to 6.4 min (48 atoms, 30 k-points, 4 steps) on 16 vCPUs, summing to 13 min.", "r²SCAN single point, 11 runs: from 19 s (8 atoms, 1,568 k-points) to 5.9 min (48 atoms, 56 k-points, cell with vacuum) on 16 vCPUs, summing to 16 min.", "Together these used 9.7 vCPU-hours.", "These runs were for 7 cuts of its faces together."]}}